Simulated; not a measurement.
{"formula": "TiRhIr2", "space_group": "P4/mmm", "property": "orbital make-up of the electronic states", "method": {"name": "r²SCAN, with Löwdin's projections of the states", "program": "our DFT code", "known_error": "In our tests on 61 crystals, our DFT code and VASP agreed within 0.05 eV on a centre and 1 point on a share nine times in ten, but another choice of orbitals often changes a share by 10 to 60% of itself, and typically moves a centre by 0.1 eV, or by 0.3 for an early metal's d and 0.7 for a metal's p."}, "notes": ["Our DFT code projects the states on free atoms' orbitals, made orthogonal by Löwdin's method, and our own script averages over energy, so counts and shares are approximate.", "A shell's centre is the mean energy of the middle 80% of its filled states, over all its element's atoms, and its marks are the means around their 10% and 90% points. Its count includes its share of the bonds, so a formally empty shell has one too.", "Energies are from the Fermi level, and states are counted down to −12 eV, or −17 for Ti 3d. A shell may have gaps between its marks, so its centre is a mean and needn't be a level. Weight in a distant band can pull a mark far out, and the centre too.", "Densities of states are of both spins, and are converged to about 5%, except beside narrow peaks and in dips. Those at the Fermi level are averaged over about 0.1 eV, so beside a steep edge they take in its tail.", "The rest of the states lies in shells that aren't named, such as most elements' outer s, or in no orbital, as between the atoms. Most metals' empty p shells aren't projected on, so their neighbours' counts and shares take in part of that weight.", "These states are calculated without spin–orbit coupling, which would split Ir 5d."], "structure": {"cell": {"a": 3.84, "c": 3.842}, "sites": [["Ti", "1a", 0, 0, 0], ["Rh", "1c", 0.5, 0.5, 0], ["Ir", "2e", 0, 0.5, 0.5]], "relaxed_in": "r²SCAN", "starting_structure": "a calculated one from the Open Quantum Materials Database"}, "values": {"filled_shells": {"Ti 3d": {"electrons_per_atom": 2.8, "centre_eV": -2.5, "lower_mark_eV": -5.4, "upper_mark_eV": -0.4}, "Rh 4d": {"electrons_per_atom": 8.2, "centre_eV": -2.98, "lower_mark_eV": -5.4, "upper_mark_eV": -0.8}, "Ir 5d": {"electrons_per_atom": 7.9, "centre_eV": -3.21, "lower_mark_eV": -5.5, "upper_mark_eV": -0.8}}, "states_at_the_fermi_level_per_eV_per_atom": 0.69, "mean_states_per_eV_per_atom_in_ranges_from_the_fermi_level": {"−1.5 to 0 eV": 1.15, "−0.3 to 0 eV": 1.03, "0 to 0.3 eV": 0.54, "0 to 1.5 eV": 0.47}, "shares_at_the_fermi_level_percent": {"Ir 5d": 47, "Rh 4d": 21, "Ti 3d": 17, "the rest": 15}, "states_at_the_fermi_level_per_eV_per_atom_of_its_element": {"Ti 3d": 0.46, "Rh 4d": 0.59, "Ir 5d": 0.65}}, "ground_state": {"method": "r²SCAN", "program": "our DFT code", "energy_above_hull_meV_per_atom": 0, "magnetic_order": "none"}, "notes_on_the_results": {"notes": ["Within 1.5 eV of the Fermi level the density of states, per eV and atom and averaged over about 0.1 eV, is highest (1.59) at −1.05 eV. Within 1.5 eV of the Fermi level it is lowest (0.35) at +0.65 eV."]}, "run_times": {"this_property": ["Our DFT code, r²SCAN single point with density of states (4 atoms, 9×9×9 k-mesh, 17×17×17 k-mesh for the density of states): 21 s on 4 vCPUs (AMD EPYC)."]}}